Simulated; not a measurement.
{"formula": "MgScAlO4", "space_group": "Imma", "property": "elastic stiffness", "method": {"name": "r²SCAN, from the stresses under strains of about 1% with the atoms relaxed, at 0 K", "program": "dft", "known_error": "In our tests of r²SCAN on semiconductors and insulators without moments, the bulk modulus was typically 6% from the measured one (167 crystals), and the shear modulus 4%, mostly too high (57)."}, "notes": ["The constants are the independent ones, in Voigt's notation, with x along a and y in the plane of a and b.", "The first three moduli are a polycrystal's, as Hill's means of Reuss's and Voigt's bounds, and they give the sound speeds and the Debye temperature. The hydrostatic bulk modulus is a single crystal's, in the limit of zero pressure. The minimum conductivity is Cahill's estimate of what vibrations alone would carry in the same solid fully disordered, at high temperature, and isn't the crystal's.", "An elastically stable crystal can still have unstable vibrations.", "The remaining notes are on the crystal's structure and ground state.", "The gap in r²SCAN is typically 20 to 30% too narrow, by our tests."], "caution": "The crystal's structure or ground state is in some doubt; see the notes after the results.", "values": {"bulk_modulus_GPa": 187, "shear_modulus_GPa": 107, "young_modulus_GPa": 270, "poisson_ratio": 0.26, "elastically_stable": true, "elastic_constants_GPa": {"C11": 330, "C12": 96.0, "C13": 128, "C22": 349, "C23": 129, "C33": 301, "C44": 126, "C55": 118, "C66": 90.4}, "density_g_per_cm3": 3.62, "hydrostatic_bulk_modulus_GPa": 187, "bulk_modulus_bounds_GPa": [187, 187], "shear_modulus_bounds_GPa": [106, 109], "universal_anisotropy_index": 0.13, "bulk_over_shear_modulus": 1.74, "young_moduli_along_x_y_z_GPa": [270, 288, 225], "linear_compressibilities_along_x_y_z_per_TPa": [1.83, 1.69, 1.82], "longitudinal_sound_speed_km_per_s": 9.55, "transverse_sound_speed_km_per_s": 5.44, "mean_sound_speed_km_per_s": 6.05, "debye_temperature_K": 823, "minimum_lattice_thermal_conductivity_W_per_m_K": 2.4}, "measured": ["Measured on ScAlMgO4 (rhombohedral YbFe2O4-type layered, R-3m): bulk modulus 143 GPa (300 K, high-pressure synchrotron powder XRD)."], "structure": {"cell": {"a": 5.868, "b": 5.998, "c": 8.345}, "sites": [["Mg", "4c", 0.25, 0.25, 0.25], ["Sc", "4a", 0, 0, 0], ["Al", "4e", 0, 0.25, 0.6284], ["O", "8h", 0, 0, 0.7498], ["O", "8i", 0.2498, 0.25, 1.0001]], "relaxed_in": "r²SCAN", "starting_structure": "a calculated one from the Alexandria database"}, "ground_state": {"method": "r²SCAN", "program": "dft", "energy_above_hull_meV_per_atom": 78, "magnetic_order": "none"}, "notes_on_the_results": {"notes": ["The remaining notes are on the crystal's structure and ground state.", "Another structure of this formula, one from the Materials Project in space group R3m, lies 24 meV per atom below the crystal."]}, "run_times": {"this_property": ["r²SCAN relaxation in a fixed cell for the elastic constants, 6 runs (14 atoms, 5×5×5 k-mesh, 4 steps): 6 to 24 s each on 16 vCPUs, summing to 78 s."]}}